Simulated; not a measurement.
{"formula": "Sc2Ru3Si4", "space_group": "C2/c", "property": "Mössbauer parameters", "of": {"nucleus": "99Ru"}, "method": {"name": "r²SCAN", "program": "dft", "known_error": "In our tests its isomer shifts missed 11 measured ones by 0.06 mm/s on average, of a range of 1.9."}, "notes": ["The parameters are for atoms at rest. Velocities are for the γ ray of 89.4 keV. The coupling is eQVzz, for the excited level's tabulated quadrupole moment Q of +231 mb (Stone, IAEA, INDC(NDS)-0833, 2021). A site's number counts its element's sites in the structure's order.", "The isomer shift is against Ru metal, from the density at the nucleus by a straight line that is fitted to the measured shifts of 11 sites. Four of those are complex ions, which we calculated in salts of our own choice. We haven't compared this nucleus's calculated couplings with measured ones.", "Where the asymmetry is near 1, the signs and Vzz's axis say little."], "caution": "Some of these results are doubtful; see the notes after them.", "values": {"sites": {"Ru1": {"isomer_shift_mm_per_s": -0.27, "quadrupole_coupling_mm_per_s": 0.37, "Vzz_1e21_V_per_m2": 4.74, "asymmetry": 0.54, "Vzz_axis": "at 90° to its shortest bond (to Si)"}, "Ru2": {"isomer_shift_mm_per_s": -0.43, "quadrupole_coupling_mm_per_s": -0.2, "Vzz_1e21_V_per_m2": -2.57, "asymmetry": 0.45, "Vzz_axis": "at 82° to its shortest bond (to Si)"}, "Ru3": {"isomer_shift_mm_per_s": -0.28, "quadrupole_coupling_mm_per_s": 0.49, "Vzz_1e21_V_per_m2": 6.31, "asymmetry": 0.97}}, "mean_isomer_shift_mm_per_s": -0.33}, "structure": {"cell": {"a": 19.034, "b": 5.279, "c": 13.334, "beta": 127.79}, "sites": [["Sc", "8f", 0.0728, 0.1321, 0.1447], ["Sc", "8f", 0.1647, 0.3729, 0.8612], ["Ru", "8f", 0.0189, 0.3786, 0.9137], ["Ru", "8f", 0.1223, 0.1263, 0.4319], ["Ru", "8f", 0.2393, 0.0918, 0.7172], ["Si", "4e", 0, 0.3704, 0.25], ["Si", "4e", 0, 0.8808, 0.25], ["Si", "8f", 0.1143, 0.3625, 0.6075], ["Si", "8f", 0.1723, 0.2487, 0.0676], ["Si", "8f", 0.2366, 0.1237, 0.3999]], "relaxed_in": "r²SCAN", "starting_structure": "a measured one from the Crystallography Open Database"}, "ground_state": {"method": "r²SCAN", "program": "dft", "energy_above_hull_meV_per_atom": 0, "magnetic_order": "none"}, "notes_on_the_results": {"notes": ["At Ru3 the asymmetry is so near 1 that the quadrupole coupling and Vzz have no sign.", "By Löwdin's projections, Ru1's d orbitals hold 7.59 electrons, and dxy + dx²−y² − (dxz + dyz)/2 − dz² is +0.06, with z along the axis of Vzz; Ru2's d orbitals hold 7.52 electrons, and dxy + dx²−y² − (dxz + dyz)/2 − dz² is −0.03, with z along the axis of Vzz; Ru3's d orbitals hold 7.54 electrons, and dxy + dx²−y² − (dxz + dyz)/2 − dz² is +0.04, with z along the axis of Vzz. These counts move charge from anions to cations, so they compare only between sites with like neighbours, and to about 0.03 electron. A positive imbalance makes Vzz more positive, but uneven p orbitals, which aren't counted, often outweigh it."]}, "run_times": {"this_property": ["r²SCAN single point with electric field gradients, 2 runs (36 atoms): 30 s (120 k-points) and 39 s (200 k-points) on 16 vCPUs (AMD EPYC).", "r²SCAN single point (36 atoms, 200 k-points): 80 s on 16 vCPUs (AMD EPYC).", "Together these used 40 vCPU-minutes."]}}